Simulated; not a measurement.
{"formula": "Sr4AlMoO8", "space_group": "Cmmm", "property": "vacancy", "of": {"defect": "Sr vacancy", "charge": 0}, "method": {"name": "r²SCAN+U (U = 2.7 eV on Mo) supercell, relaxed in a fixed cell", "program": "dft", "known_error": ""}, "notes": ["Only the neutral defect was calculated, though in a crystal with a gap a charged one may cost less.", "An element's sites are numbered in the order in which the structure lists them.", "The remaining notes are on the crystal's structure and ground state.", "The gap in r²SCAN+U may be too narrow, but a U on Mo or W can also open a gap in a crystal that is really a metal.", "r²SCAN+U can choose the wrong magnetic order, or give one to a crystal that really has none.", "A U can give moments to a compound with one d electron that really has none, as it does the metal SrVO₃, and VO₂, whose ions really pair."], "caution": "Some of these results are doubtful; see the notes after them.", "values": {"formation_energy_with_its_atom_put_in_its_element_eV": null, "element_as": null, "change_of_net_moment_muB": null}, "structure": {"cell": {"a": 5.4, "b": 12.677, "c": 5.459}, "sites": [["Sr", "4i", 0, 0.3502, 0], ["Sr", "4j", 0, 0.1453, 0.5], ["Al", "2a", 0, 0, 0], ["Mo", "2c", 0.5, 0, 0.5], ["O", "4i", 0, 0.1545, 0], ["O", "4j", 0, 0.3396, 0.5], ["O", "8o", 0.25, 0, 0.2459]], "relaxed_in": "r²SCAN+U (U = 2.7 eV on Mo)", "starting_structure": "a guess, made by putting other elements into another crystal's structure, and relaxing or resizing it with learned potentials"}, "ground_state": {"method": "r²SCAN+U", "program": "dft", "energy_above_hull_meV_per_atom": 0, "magnetic_order": "antiferromagnetic"}, "notes_on_the_results": {"notes": ["Those differ slightly, which adds to the error of any difference between the runs, and can by itself fail a check.", "Its energy isn't settled. It changes how the orbitals are filled over 5.4 Å away, so the supercell has left the crystal's state. In a supercell of 84 atoms that repeats every 10.9 Å, the calculation gave 5.11 eV for the vacancy on Sr2, against fcc Sr (space group Fm-3m, ferromagnetic in r²SCAN, unlike the real metal; the moments lower that metal by about 8 meV per Sr atom). The vacancy is set against the supercell relaxed without it, which lies 0.13 eV under the undistorted crystal. The cell's net moment changed by 2.00 μB. A lone vacancy's energy in this crystal may be very different, so nothing here counts as a value. A learned potential (PET-OMat) gave DFT its first guess. Two further starting structures for DFT, on one of the sites, had a new bond between two of the vacancy's anions. One of those gave the lowest form, though those anions moved apart again. Its lead over the other forms may include the crystal's own gain. Such a starting structure might lower another site too."]}, "run_times": {"this_property": ["The learned potential PET-OMat, relaxations of a supercell with a vacancy (83 atoms, 2 defect positions): 1.9 min on 16 vCPUs (AMD EPYC).", "r²SCAN+U relaxation in a fixed cell, 13 runs (8 k-points, spin-polarised): from 98 s (83 atoms, 10 steps) to 14 min (83 atoms, 21 steps) on 16 vCPUs, summing to 61 min.", "r²SCAN+U single point (28 atoms, 24 k-points, spin-polarised): 18 s on 4 vCPUs (Intel Xeon).", "r²SCAN+U single point, 8 runs (spin-polarised): from 25 s (28 atoms, 48 k-points) to 3.3 min (84 atoms, 16 k-points) on 16 vCPUs, summing to 9.9 min.", "r²SCAN+U relaxation in a fixed cell (83 atoms, 8 k-points, spin-polarised, 12 steps): 21 min on 16 vCPUs (AMD EPYC).", "Together these used 25 vCPU-hours.", "Its runs, timed or not, include those on the perfect crystal, but not any shared ones behind its element's energy."]}}